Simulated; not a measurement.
{"formula": "PtTeSe4", "space_group": "C2/m", "property": "one free layer's structure and bands, and the energy to peel it off the crystal", "method": {"name": "r²SCAN+rVV10, with HSE06 for the gap that is marked so", "program": "dft", "known_error": "In our tests its exfoliation energies lay within the wide scatter of measurements for three crystals and 35% under the one measurement for a fourth, the gaps of 11 monolayers were on average a fifth narrower than tunnelling spectra give on a substrate (which itself narrows them), and the ionisation energies of three dichalcogenides were within 0.15 eV of the usual values on a substrate, so that with the narrow gaps their affinities came out 0.4 to 0.6 eV too large, while wide-gap BN's ionisation energy was 1.5 eV too small. Those tests were all without HSE06."}, "notes": ["X lies along the layer's a, and Y along its b.", "Here k is in the reciprocal vectors of the layer's cell.", "The layer's other figures leave out spin–orbit coupling.", "The shortest contact between the crystal's layers is Se–Se.", "The layer was relaxed with about 14 Å of vacuum between its images, keeping its symmetry, and wasn't tested for distortions or unstable vibrations. Its cell is converged to about 0.3% by its stress, with any steps made between relaxations in fixed cells.", "The space group and the ground state are the bulk crystal's, as are the sizes of the errors in the later notes, though their warnings about the method hold for the layer too.", "The remaining notes are on the crystal's structure and ground state.", "Without spin–orbit coupling, a narrow gap in r²SCAN+rVV10 of a compound of Sb, Te, Hg or Tl can be too wide as well as too narrow."], "caution": "Some of these results are doubtful; see the notes after them.", "values": {"exfoliation_energy_meV_per_Å2": 21.4, "exfoliation_energy_meV_per_atom": 89, "layer_band_gap_eV": 0.68, "layer_gap_is_direct": null, "layer_least_direct_gap_eV": 0.73, "layer_least_direct_gap_at": "a point near k = (0.23, 0.04)", "layer_band_gap_hse06_eV": 1.07, "layer_band_gap_with_spin_orbit_eV": 0.69, "layer_ionisation_energy_eV": 5.23, "layer_electron_affinity_eV": 4.55, "layer_magnetic_order": "none", "layer_thickness_between_outermost_nuclei_Å": 3.18, "layer_strain_when_freed_percent": {"least": -1.1, "greatest": -0.3}, "layer_spacing_in_the_crystal_Å": 5.93, "shortest_contact_between_layers_Å": 3.65}, "structure": {"free_layer": {"layer_group_in_its_standard_setting": "p2/m11", "cell": {"a": 3.785, "b": 6.517, "gamma": 90.0}, "columns": ["element", "x", "y", "height_Å"], "atoms": [["Pt", 0.0, 0.0, 0.0], ["Te", 0.5, 0.5, 0.0], ["Se", 0.0, 0.3027, -1.589], ["Se", 0.5, 0.8663, -1.444], ["Se", 0.5, 0.1337, 1.444], ["Se", 0.0, 0.6973, 1.589]], "relaxed_in": "r²SCAN+rVV10"}, "bulk_crystal": {"cell": {"a": 12.075, "b": 3.797, "c": 6.588, "beta": 101.02}, "sites": [["Pt", "2a", 0, 0, 0], ["Te", "2d", 0, 0.5, 0.5], ["Se", "4i", 0.1329, 0, 0.3474], ["Se", "4i", 0.3791, 0, 0.0923]], "relaxed_in": "r²SCAN+rVV10", "starting_structure": "a calculated one from the Open Quantum Materials Database"}}, "ground_state": {"method": "r²SCAN+rVV10", "program": "dft", "energy_above_hull_meV_per_atom": 63, "magnetic_order": "none"}, "notes_on_the_results": {"notes": ["The layer's gap comes out indirect, with its valence top at a point 0.5 of the way from Γ to X and its conduction bottom at a point near k = (0.25, 0.19), but by under 0.1 eV, too little for the method to settle.", "In HSE06, by the DFT code, at the same positions and without spin–orbit coupling, the layer's gap is 1.07 eV, direct or nearly so. The crystal's gap in HSE06 is 0.43 eV.", "In the DFT code's r²SCAN+rVV10, the layer's gap is 0.69 eV with spin–orbit coupling and 0.68 eV without.", "The remaining notes are on the crystal's structure and ground state.", "The crystal's relaxation began in space group P-1 with 6 atoms in the primitive cell, and ended within 0.03 Å of the higher symmetry of space group C2/m."]}, "run_times": {"this_property": ["r²SCAN+rVV10 single point, 9 runs (6 atoms, 280 k-points): 10 to 14 s each on 16 vCPUs (AMD EPYC), summing to 1.7 min.", "r²SCAN+rVV10 single point, 3 runs (6 atoms): from 9 s (30 k-points) to 14 s (40 k-points, cell with vacuum) on 4 vCPUs (AMD EPYC), summing to 33 s.", "r²SCAN+rVV10 relaxation in a fixed cell, 4 runs (6 atoms, 40 k-points, cell with vacuum): from 7 s to 9 s (both of those: 4 steps) on 16 vCPUs (AMD EPYC), summing to 31 s.", "r²SCAN+rVV10 single point with band energies, 4 runs (6 atoms, 40 k-points, cell with vacuum): from 9 s to 13 s (both of those: bands at 54 k-points) on 16 vCPUs (AMD EPYC), summing to 45 s.", "r²SCAN+rVV10 single point with band energies, 2 runs (6 atoms, 40 k-points, bands at 15 k-points, cell with vacuum): 10 to 17 s each on 4 vCPUs (AMD EPYC).", "HSE06 single point with band energies (6 atoms, 32 k-points, bands at 7 k-points, cell with vacuum): 26 s on 32 vCPUs (AMD EPYC).", "HSE06 single point with band energies, 3 runs (6 atoms, 112 k-points): from 28 s (bands at 9 k-points) to 32 s (bands at 15 k-points) on 16 vCPUs (AMD EPYC), summing to 89 s.", "HSE06 single point (6 atoms, 32 k-points, cell with vacuum): 94 s on 32 vCPUs (AMD EPYC).", "HSE06 single point (6 atoms, 112 k-points): 66 s on 16 vCPUs (AMD EPYC).", "r²SCAN+rVV10+SOC single point with band energies (6 atoms, 30 k-points, bands at 16 k-points): 12 s on 16 vCPUs (AMD EPYC).", "Together these used 2.7 vCPU-hours."]}}